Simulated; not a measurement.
{"formula": "SnSeS", "space_group": "P3m1", "property": "point defect", "of": {"defect": "interstitial H"}, "method": {"name": "DD-RSH-CAM supercell at one k-point, with the atoms held where r²SCAN+rVV10 left them after a search in PBEsol, and corrected for its size", "program": "VASP 6.6.1, with our DFT code for the band gap and the permittivities, and pydefect 0.10.1 for the correction"}, "notes": ["Charges from +1 to −1 were calculated, in a supercell of 54 atoms whose images lie 11.2 Å apart. There, at one mean-value k-point, away from Γ, VASP relaxed eleven defect structures with PBEsol, and then, with r²SCAN+rVV10, the best at each charge that the defect held. A relaxation stops, often at its first step in the second functional, once it is predicted to gain under 4 meV more in the first or 8 meV in the second, and that gain is counted. One that runs out of steps may have up to 50 meV left. The size correction (after Kumagai and Oba) uses a static permittivity of 6.7 to 19.0 by axis.", "Only its likeliest places were calculated, so a lower one may have been missed. Only the nearest neighbours are listed, so longer bonds may be left out.", "A shallow level's depth isn't the hybrid's own, since the model takes its mass and permittivity from the study in r²SCAN.", "The remaining notes are on the crystal's structure and ground state.", "The gap in r²SCAN+rVV10 is typically 20 to 30% too narrow, by our tests.", "With spin–orbit coupling a gap in r²SCAN+rVV10 is usually too narrow, so it needn't be nearer the real one than the gap without."], "structure": {"cell": {"a": 3.744, "c": 6.097}, "sites": [["Sn", "1a", 0, 0, 0], ["Se", "1b", "1/3", "2/3", 0.2611], ["S", "1c", "2/3", "1/3", 0.7624]], "relaxed_in": "r²SCAN+rVV10", "starting_structure": "a calculated one from the Materials Project"}, "values": {"host_band_gap_eV": 1.87, "stable_charges": [1, 0], "further_charges_may_be_stable": true, "transition_levels": [{"charges": "+1/0", "above_valence_band_eV": 1.84, "below_conduction_band_eV": 0.03, "kind": "shallow donor"}]}, "ground_state": {"method": "r²SCAN+rVV10", "program": "our DFT code", "energy_above_hull_meV_per_atom": 14, "magnetic_order": "none"}, "notes_on_the_results": {"notes": ["VASP then ran DD-RSH-CAM on three of the defect's structures and on the perfect cell, with the atoms held. Those are the states that were stable in r²SCAN or might become so, and the hybrid hasn't tested any other charge. The valence-band top is the perfect cell's highest level, moved by r²SCAN's step from its k-point to the true top, and the gap of 1.9 eV is DD-RSH-CAM's by our DFT code. These values leave out spin–orbit coupling, which narrows the ground state's gap by 0.12 eV. DD-RSH-CAM's share of exact exchange falls from 100% at short range to 13% at long range, which is the inverse of the crystal's electronic permittivity, and is half way between at 0.4 Å.", "As the Fermi level rises through the gap, the defect's charge goes from +1 to 0. (+1/0) is shallow: no deeper state of its electron was found, and a hydrogen-like model with a calculated band mass of 0.38 free-electron masses binds it by roughly 0.029 eV. No negative state was found to be stable in the gap (but no starting structure put a second electron into the first one's distortion).", "Counting from the valence-band top, the study from r²SCAN+rVV10's energies, in HSE06's gap of 1.6 eV, has (+1/0) at 1.43 eV. That puts (+1/0) 0.20 eV below HSE06's conduction-band bottom. That study's energy at a charge of 0 isn't plain r²SCAN's, whose self-interaction tends to spread a carrier. The trapped electron's energy is taken from its orbital, as calculated in the same structure without that carrier. Not all of that study's levels are settled.", "At a charge of +1, it has 1 S at 1.38 Å.", "The remaining notes are on the crystal's structure and ground state.", "Another structure of this formula, one from OQMD in space group Pmn2_1, lies 9 meV per atom below the crystal."], "on_the_method": {"known_error": "This sort of defect wasn't checked systematically, but donors' levels deeper than 0.1 eV were 0.4 eV from measured ones on average, and anion vacancies' 0.2 eV."}}, "run_times": {"this_property": ["Our DFT code, r²SCAN DFPT permittivity and Born charges with their ground state (3 atoms, 243 k-points, further k-points of its own for the field's response): 26 s on 4 vCPUs (Intel Xeon).", "Our DFT code, RPA@r²SCAN dielectric matrix at one q-point with its ground state (3 atoms, 9 k-points, 664 empty bands, 150 eV screening cutoff): 12 s on 4 vCPUs (Intel Xeon).", "Our DFT code, DD-RSH-CAM single point (3 atoms, 243 k-points): 24 s on 16 vCPUs (Intel Xeon).", "Our DFT code, DD-RSH-CAM's screened stand-in single point with band energies (3 atoms, 243 k-points, bands at 5 k-points): 38 s on 16 vCPUs (Intel Xeon).", "Our DFT code, r²SCAN single point, 2 runs (3 atoms): 6 s (144 k-points) and 11 s (600 k-points) on 4 vCPUs (AMD EPYC).", "Our DFT code, r²SCAN single point with band energies, 3 runs (3 atoms, 144 k-points): from 6 s (bands at 35 k-points) to 8 s (bands at 127 k-points) on 4 vCPUs (AMD EPYC), summing to 20 s.", "Our DFT code, HSE06 single point with band energies (3 atoms, 243 k-points, bands at 5 k-points): 41 s on 16 vCPUs (Intel Xeon).", "Our DFT code, r²SCAN single point with band energies (3 atoms, 288 k-points, bands at 4 k-points): 4 s on 4 vCPUs (Intel Xeon).", "Our DFT code, r²SCAN DFPT Γ-point phonons, permittivity and Born charges with their ground state (3 atoms, 243 k-points, further k-points of its own for the field's response): 44 s on 4 vCPUs (Intel Xeon).", "pydefect, finite-size charge corrections, 17 runs: 2 to 3 s each on 4 vCPUs, summing to 39 s.", "Its runs, timed or not, include those on the perfect crystal, and the semilocal search for the defect's structures."]}}